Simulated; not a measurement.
{"formula": "Fe3Si", "space_group": "Pm-3n", "property": "magnetocrystalline anisotropy and orbital moments", "method": {"name": "r²SCAN with spin–orbit coupling, by second variation with a local stand-in for r²SCAN's exchange–correlation kernel in the spins' response", "program": "dft", "known_error": "We haven't tested its orbital moments against measurements."}, "notes": ["Orbital moments are means over a site's atoms, within atomic spheres, in second variation, and positive where parallel to the atom's spin.", "The finest k-mesh has 500 points, with 62 empty bands and a smearing of 0.1 eV.", "The remaining notes are on the crystal's structure and ground state.", "r²SCAN can give a metal moments that are too large, or that the real one lacks, and can choose the wrong order."], "structure": {"cell": {"a": 4.529}, "sites": [["Fe", "6c", 0.25, 0, 0.5], ["Si", "2a", 0, 0, 0]], "relaxed_in": "r²SCAN", "starting_structure": "a calculated one from the Alexandria database"}, "values": {"anisotropy_constant_MJ_per_m3": null, "spin_magnetisation_T": 1.9, "orbital_moments_μB": {"spins along a": {"Fe": 0.047, "Si": 0.003}}}, "measured": ["Measured on Fe3Si (Fm-3m): saturation magnetisation 1.24 T."], "ground_state": {"method": "r²SCAN", "program": "dft", "energy_above_hull_meV_per_atom": 0, "magnetic_order": "ferromagnetic"}, "notes_on_the_results": {"notes": ["Spin–orbit coupling is added to the collinear state by second variation. In r²SCAN the spin moments within atomic spheres are Fe 2.63, Si −0.13 μB.", "The crystal and its order are cubic, so to second order in the coupling no direction is favoured. The fourth-order constant that is left isn't calculated. In a metal it is usually some hundredths of a MJ/m³, but can be much more where an atom has a large orbital moment."]}, "run_times": {"this_property": ["r²SCAN single point with force-theorem magnetic anisotropy (8 atoms, 500 k-points, spin-polarised): 23 s on 4 vCPUs (AMD EPYC)."]}}